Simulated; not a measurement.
{"series": "Loss of dmp from In(dmp)Z2 as a radical, in the gas", "what_changes": "the ligand Z, which stays", "about": "These values are gathered from the members' own records, and the series may have further members that aren't given here. A pair of members is compared in the methods that have both. The methods disagree on it if two put it in opposite orders, each by more than any stated margin, and it's otherwise too close to tell if one is within that margin. Signs are counted likewise. A percentage is null where the mean size is within the margin. Agreement between methods doesn't show that they're right.", "quantities": [{"quantity": "the reaction's enthalpy at 298 K, in kJ/mol", "methods_and_checks": ["Single points, in Gaussian bases, on PBE0-D3(BJ) structures, with shared vibrational and spin–orbit terms. CCSD(T) is in a triple-zeta basis, with MP2's correction to quadruple zeta. A member may never have been made. The check that follows covers only the members that are marked as within it. On 36 measured main-group bond enthalpies (nearly all to H, halogens or alkyls, and none of them to Ga or In), ωB97M-V is off by a mean of 10 kJ/mol (3.1%), and passes the marks that were set beforehand."], "members": [{"member": "InMe2(dmp) (Z = Me)", "ωB97M-V": 322.8, "PBE0-D3(BJ)": 302.5, "r²SCAN-D4": 288.8, "ωB97M(2)": 329.0, "CCSD(T)": 327.6}, {"member": "InCl2(dmp) (Z = Cl)", "ωB97M-V": 350.0, "PBE0-D3(BJ)": 329.9, "r²SCAN-D4": 316.1, "ωB97M(2)": 357.9, "CCSD(T)": 355.5}, {"member": "In(dmp)3 (Z = dmp, 3-dimethylaminopropyl)", "ωB97M-V": 279.7, "PBE0-D3(BJ)": 256.9, "r²SCAN-D4": 238.9, "ωB97M(2)": 276.3}], "agreement": {"margin": 4.0, "all methods": {"on_each_member's_sign": {"agree": 3, "disagree": 0}, "on_each_pair's_order": {"agree": 3, "disagree": 0}}, "PBE0-D3(BJ) against ωB97M-V": {"on_each_member's_sign": {"agree": 3, "disagree": 0}, "on_each_pair's_order": {"agree": 3, "disagree": 0}, "mean_difference": -21.1, "mean_absolute_difference_as_percent_of_the_mean_size": 6.6, "mean_absolute_difference_in_changes_between_members_as_percent_of_their_mean_size": 3.8}, "r²SCAN-D4 against ωB97M-V": {"on_each_member's_sign": {"agree": 3, "disagree": 0}, "on_each_pair's_order": {"agree": 3, "disagree": 0}, "mean_difference": -36.2, "mean_absolute_difference_as_percent_of_the_mean_size": 11.4, "mean_absolute_difference_in_changes_between_members_as_percent_of_their_mean_size": 9.8}, "ωB97M(2) against ωB97M-V": {"on_each_member's_sign": {"agree": 3, "disagree": 0}, "on_each_pair's_order": {"agree": 3, "disagree": 0}, "mean_difference": 3.57, "mean_absolute_difference_as_percent_of_the_mean_size": 1.8, "mean_absolute_difference_in_changes_between_members_as_percent_of_their_mean_size": 16.1}, "CCSD(T) against ωB97M-V": {"on_each_member's_sign": {"agree": 2, "disagree": 0}, "on_each_pair's_order": {"agree": 1, "disagree": 0}, "mean_difference": 5.15, "mean_absolute_difference_as_percent_of_the_mean_size": 1.5, "mean_absolute_difference_in_changes_between_members_as_percent_of_their_mean_size": 2.6}}}]}